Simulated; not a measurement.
{"formula": "ErAgSn", "space_group": "P6_3mc", "property": "plasma frequency and Fermi velocity", "method": {"name": "r²SCAN", "program": "Our DFT code and BoltzTraP2 26.3.1", "known_error": "In our tests on 28 metals, its plasma frequencies missed the measured ones by 13% in the median and were mostly too high, most of all in the magnets Fe and FeSn, at 1.7 and 2.6 times the measured."}, "notes": ["BoltzTraP2 interpolated the bands from 308 irreducible k-points. The sums over the Fermi surface are at 300 K, without spin–orbit coupling. The plasma frequency is Drude's, unscreened. All electrons are taken to have one mean free path λ, which isn't calculated. Correlations that make electrons heavier are left out.", "The remaining notes are on the crystal's structure and ground state.", "Er is calculated as trivalent, with its 4f electrons held in the core, so their moment and levels are left out. Its PAW file is pslibrary's, regenerated with an added f projector that was set by agreement with VASP.", "The ground state's values with spin–orbit coupling are our DFT code's without it, plus the changes that VASP finds in r²SCAN, since our DFT code can't add it with our PAW files that hold 4f electrons in the core."], "caution": "The crystal's structure or ground state is in some doubt; see the notes after the results.", "structure": {"cell": {"a": 4.673, "c": 7.358}, "sites": [["Er", "2a", 0, 0, 0], ["Ag", "2b", "1/3", "2/3", 0.1802], ["Sn", "2b", "1/3", "2/3", 0.7794]], "relaxed_in": "r²SCAN", "starting_structure": "a calculated one from the Materials Project"}, "values": {"plasma_frequency_eV": 2.02, "rms_fermi_velocity_1e5_m_per_s": 5.49, "resistivity_times_mean_free_path_1e-16_ohm_m2": 71.9, "lowest_plasma_frequency_eV": 1.39, "highest_plasma_frequency_eV": 2.27, "resistivity_times_mean_free_path_along_best_axis_1e-16_ohm_m2": 58.9, "resistivity_times_mean_free_path_along_worst_axis_1e-16_ohm_m2": 129}, "ground_state": {"method": "r²SCAN", "program": "our DFT code", "energy_above_hull_meV_per_atom": 0, "magnetic_order_without_4f_moments": "none"}, "notes_on_the_results": {"notes": ["The plasma frequency is 2.27 eV in the ab plane and 1.39 along c, with a root mean square of 2.02. On their own k-mesh, these sums have 0.12 states per eV and atom at the Fermi level.", "The resistivity times λ is 58.9 × 10⁻¹⁶ Ω m² in the ab plane and 129 along c, with a harmonic mean of 71.9.", "The remaining notes are on the crystal's structure and ground state.", "Learned potentials relaxed some other structures of this formula and put them higher, and DFT didn't calculate them, so one may still be lower."]}, "run_times": {"this_property": ["Our DFT code, r²SCAN single point with band energies, 2 runs (6 atoms, 486 k-points): 17 s (bands at 56 k-points) and 20 s (bands at 120 k-points) on 4 vCPUs (AMD EPYC).", "Our DFT code, r²SCAN single point with band energies, 3 runs (6 atoms, 486 k-points): from 14 s to 14 s (both of those: bands at 320 k-points) on 16 vCPUs (AMD EPYC), summing to 42 s.", "BoltzTraP2, band interpolation and Boltzmann transport, 3 runs (6 atoms, 4 bands): from 3 s (56 irreducible k-points) to 5 s (308 irreducible k-points) on 4 vCPUs, summing to 11 s.", "Together these used 14 vCPU-minutes."]}}